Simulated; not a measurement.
{"formula": "La2ZnSnS5", "space_group": "Cmc2_1", "property": "elastic stiffness", "method": {"name": "r²SCAN, from the stresses under strains of about 1% with the atoms relaxed, at 0 K", "program": "dft", "known_error": "In our tests of r²SCAN on semiconductors and insulators without moments, the bulk modulus was typically 6% from the measured one (167 crystals), and the shear modulus 4%, mostly too high (57)."}, "notes": ["The constants are the independent ones, in Voigt's notation, with x along a and y in the plane of a and b.", "The first three moduli are a polycrystal's, as Hill's means of Reuss's and Voigt's bounds, and they give the sound speeds and the Debye temperature. The hydrostatic bulk modulus is a single crystal's, in the limit of zero pressure. The minimum conductivity is Cahill's estimate of what vibrations alone would carry in the same solid fully disordered, at high temperature, and isn't the crystal's.", "An elastically stable crystal can still have unstable vibrations.", "The values leave out spin–orbit coupling."], "structure": {"cell": {"a": 4.027, "b": 17.58, "c": 11.782}, "sites": [["La", "4a", 0, 0.1093, 0], ["La", "4a", 0, 0.1255, 0.38], ["Zn", "4a", 0, 0.4478, 0.2332], ["Sn", "4a", 0, 0.2056, 0.6729], ["S", "4a", 0, 0.0409, 0.6325], ["S", "4a", 0, 0.2869, 0.004], ["S", "4a", 0, 0.3255, 0.3396], ["S", "4a", 0, 0.3623, 0.6848], ["S", "4a", 0, 0.4937, 0.9102]], "relaxed_in": "r²SCAN", "starting_structure": "a calculated one from the Alexandria database"}, "values": {"bulk_modulus_GPa": 66.0, "shear_modulus_GPa": 27.4, "young_modulus_GPa": 72.3, "poisson_ratio": 0.32, "elastically_stable": true, "elastic_constants_GPa": {"C11": 135, "C12": 47.5, "C13": 60.6, "C22": 68.5, "C23": 55.5, "C33": 91.3, "C44": 26.0, "C55": 52.6, "C66": 31.8}, "density_g_per_cm3": 4.95, "hydrostatic_bulk_modulus_GPa": 62.9, "bulk_modulus_bounds_GPa": [62.9, 69.1], "shear_modulus_bounds_GPa": [24.0, 30.8], "universal_anisotropy_index": 1.5, "bulk_over_shear_modulus": 2.41, "young_moduli_along_x_y_z_GPa": [91.3, 33.6, 41.5], "linear_compressibilities_along_x_y_z_per_TPa": [2.37, 10.6, 2.97], "longitudinal_sound_speed_km_per_s": 4.55, "transverse_sound_speed_km_per_s": 2.35, "mean_sound_speed_km_per_s": 2.63, "debye_temperature_K": 275, "minimum_lattice_thermal_conductivity_W_per_m_K": 0.63}, "ground_state": {"method": "r²SCAN", "program": "dft", "energy_above_hull_meV_per_atom": 83, "magnetic_order": "none"}, "notes_on_the_results": {"notes": ["The remaining notes are on the crystal's structure and ground state.", "At its size, the gap in r²SCAN is typically 20 to 40% too narrow, by our tests, and can be under half the real one."]}, "run_times": {"this_property": ["r²SCAN relaxation in a fixed cell for the elastic constants, 7 runs (18 atoms, 120 k-points): from 33 s to 2.4 min (both of those: 6 steps) on 16 vCPUs, summing to 10 min.", "r²SCAN single point for the elastic constants (18 atoms, 120 k-points): 24 s on 4 vCPUs (AMD EPYC).", "Together these used 2.8 vCPU-hours."]}}